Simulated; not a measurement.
{"material": "amorphous Nb₀.₈Hf₀.₂O₁.₇₅N₀.₄₄ on GaN", "family": "amorphous insulators on GaN and silicon carbide", "design": {"channel": "GaN", "host": "Nb", "guest": "Hf", "share": 0.2, "nitrogen": 0.2}, "what": "one periodic stack of amorphous Nb₀.₈Hf₀.₂O₁.₇₅N₀.₄₄ and GaN(0001), with two interfaces", "formula": "Ga120Hf7Nb27H18N137O65", "method": "Quenched from the melt with the learned potential PET-MAD, and partly relaxed in r²SCAN with the channel's inner planes held. The barriers use this stack's line-up, HSE06 edges for the channel, and dielectric-dependent PBE0 edges for the vibrating glass. The channel is two mirrored halves, whose backs are capped with hydrogen and face each other across a gap.", "check_against_measurements": {"summary": "Barriers for holes were compared with 18 photoemission values from three groups, mostly of simple oxides on GaN. A change of insulator within one group's values was 0.63 eV off, against 1.03 eV for predicting no change, but among the metal oxides alone it was hardly better than predicting no change. Barriers for electrons failed the same check (1.6 eV off, no better than no change), and oxynitrides, the interface's own dipole and the other properties are unchecked.", "properties": {"barrier for holes": {"bar": "missed, with an error in a change of 0.63 eV, where 0.5 was allowed and predicting no change gives 1.03", "least_change_taken_as_resolved": "0.65 eV"}}, "failed": {"barrier for electrons": "an error in a change of 1.63 eV, against a bar of 0.50 and 1.60 for predicting no change"}}, "known_limit": "Against 12 measured cases on GaN and SiC, ten of this method's conduction edges were within about 0.8 eV, as often high as low. MgO's was about 3 eV too low, and that of an oxide of Al and Ti 1.5 eV too high. So a change in the barrier for electrons between insulators was no better than predicting none.", "caveats": ["By our own rule, a cell is partly crystallised if its cations' strongest Bragg peak is over half a perfect crystal's. Glassy ones have 0.15 to 0.4 of it, and some lie between.", "The hybrid's gaps of these glasses can miss those of real films by about 2 eV either way. Silica's is 9.9 eV against a measured 8.9 (Afanas'ev and Stesmans, 2000), and MgO's barriers on GaN are 2.3 eV for holes and 0.1 for electrons, against a measured 1.2 and 2.8 (Supardan and colleagues, 2019)."], "quench_ps": 13.8, "partly_crystallised": false, "strongest_bragg_peak_of_the_cations": 0.398, "barriers_ev": {"electrons": 0.221, "holes": 0.409}, "r2scan_gap_at_one_k_point_ev": 1.92, "largest_force_left_ev_angstrom": 0.471, "structure_from_learned_potential": {"lattice_angstrom": [[9.567, 5.524, 0.0], [-9.567, 5.524, 0.0], [0.0, 0.0, 48.377]], "sites_fractional": [["Ga", 0.0022, 0.502, 0.5793], ["Ga", 0.1679, 0.8369, 0.5778], ["Ga", 0.0009, 0.0019, 0.5819], ["Ga", 0.1629, 0.3344, 0.5811], ["Ga", 0.3326, 0.6699, 0.5783], ["Ga", 0.3344, 0.1692, 0.579], ["Ga", 0.5, 0.503, 0.5783], ["Ga", 0.6661, 0.837, 0.5793], ["Ga", 0.5025, 0.0017, 0.5806], ["Ga", 0.6686, 0.3368, 0.5802], ["Ga", 0.8326, 0.6681, 0.5778], ["Ga", 0.8327, 0.1663, 0.5822], ["N", 0.1666, 0.6702, 0.5658], ["N", 0.3377, 0.0038, 0.5664], ["N", 0.1665, 0.1687, 0.5671], ["N", 0.3292, 0.4995, 0.5664], ["N", 0.4996, 0.8364, 0.566], ["N", 0.5014, 0.3357, 0.5662], ["N", 0.6662, 0.6709, 0.5657], ["N", 0.8353, 0.0015, 0.5674], ["N", 0.6694, 0.1695, 0.5674], ["N", 0.8352, 0.5007, 0.5664], ["N", 0.9994, 0.8366, 0.5666], ["N", 0.997, 0.3318, 0.5671], ["Ga", 0.1665, 0.6669, 0.5258], ["Ga", 0.3348, 0.0009, 0.5261], ["Ga", 0.1663, 0.1669, 0.5267], ["Ga", 0.3321, 0.4992, 0.5262], ["Ga", 0.5001, 0.8341, 0.526], ["Ga", 0.5004, 0.3334, 0.5261], ["Ga", 0.6665, 0.6676, 0.5258], ["Ga", 0.8341, 0.0006, 0.5269], ["Ga", 0.6676, 0.1671, 0.5269], ["Ga", 0.8335, 0.4995, 0.5262], ["Ga", 0.9998, 0.8345, 0.5262], ["Ga", 0.9993, 0.3323, 0.5268], ["N", 0.0, 0.5, 0.5131], ["N", 0.1667, 0.8333, 0.5131], ["N", 0.0, 0.0, 0.5131], ["N", 0.1667, 0.3333, 0.5131], ["N", 0.3333, 0.6667, 0.5131], ["N", 0.3333, 0.1667, 0.5131], ["N", 0.5, 0.5, 0.5131], ["N", 0.6667, 0.8333, 0.5131], ["N", 0.5, 0.0, 0.5131], ["N", 0.6667, 0.3333, 0.5131], ["N", 0.8333, 0.6667, 0.5131], ["N", 0.8333, 0.1667, 0.5131], ["Ga", 0.0, 0.5, 0.4726], ["Ga", 0.1667, 0.8333, 0.4726], ["Ga", 0.0, 0.0, 0.4726], ["Ga", 0.1667, 0.3333, 0.4726], ["Ga", 0.3333, 0.6667, 0.4726], ["Ga", 0.3333, 0.1667, 0.4726], ["Ga", 0.5, 0.5, 0.4726], ["Ga", 0.6667, 0.8333, 0.4726], ["Ga", 0.5, 0.0, 0.4726], ["Ga", 0.6667, 0.3333, 0.4726], ["Ga", 0.8333, 0.6667, 0.4726], ["Ga", 0.8333, 0.1667, 0.4726], ["N", 0.1667, 0.6667, 0.4594], ["N", 0.3333, 1.0, 0.4594], ["N", 0.1667, 0.1667, 0.4594], ["N", 0.3333, 0.5, 0.4594], ["N", 0.5, 0.8333, 0.4594], ["N", 0.5, 0.3333, 0.4594], ["N", 0.6667, 0.6667, 0.4594], ["N", 0.8333, 1.0, 0.4594], ["N", 0.6667, 0.1667, 0.4594], ["N", 0.8333, 0.5, 0.4594], ["N", 0.0, 0.8333, 0.4594], ["N", 1.0, 0.3333, 0.4594], ["Ga", 0.1667, 0.6667, 0.4189], ["Ga", 0.3333, 1.0, 0.4189], ["Ga", 0.1667, 0.1667, 0.4189], ["Ga", 0.3333, 0.5, 0.4189], ["Ga", 0.5, 0.8333, 0.4189], ["Ga", 0.5, 0.3333, 0.4189], ["Ga", 0.6667, 0.6667, 0.4189], ["Ga", 0.8333, 1.0, 0.4189], ["Ga", 0.6667, 0.1667, 0.4189], ["Ga", 0.8333, 0.5, 0.4189], ["Ga", 0.0, 0.8333, 0.4189], ["Ga", 1.0, 0.3333, 0.4189], ["N", 0.0, 0.5, 0.4057], ["N", 0.1667, 0.8333, 0.4057], ["N", 0.0, 0.0, 0.4057], ["N", 0.1667, 0.3333, 0.4057], ["N", 0.3333, 0.6667, 0.4057], ["N", 0.3333, 0.1667, 0.4057], ["N", 0.5, 0.5, 0.4057], ["N", 0.6667, 0.8333, 0.4057], ["N", 0.5, 0.0, 0.4057], ["N", 0.6667, 0.3333, 0.4057], ["N", 0.8333, 0.6667, 0.4057], ["N", 0.8333, 0.1667, 0.4057], ["Ga", 0.0, 0.5, 0.3652], ["Ga", 0.1667, 0.8333, 0.3652], ["Ga", 0.0, 0.0, 0.3652], ["Ga", 0.1667, 0.3333, 0.3652], ["Ga", 0.3333, 0.6667, 0.3652], ["Ga", 0.3333, 0.1667, 0.3652], ["Ga", 0.5, 0.5, 0.3652], ["Ga", 0.6667, 0.8333, 0.3652], ["Ga", 0.5, 0.0, 0.3652], ["Ga", 0.6667, 0.3333, 0.3652], ["Ga", 0.8333, 0.6667, 0.3652], ["Ga", 0.8333, 0.1667, 0.3652], ["N", 0.1667, 0.6667, 0.352], ["N", 0.3333, 1.0, 0.352], ["N", 0.1667, 0.1667, 0.352], ["N", 0.3333, 0.5, 0.352], ["N", 0.5, 0.8333, 0.352], ["N", 0.5, 0.3333, 0.352], ["N", 0.6667, 0.6667, 0.352], ["N", 0.8333, 1.0, 0.352], ["N", 0.6667, 0.1667, 0.352], ["N", 0.8333, 0.5, 0.352], ["N", 0.0, 0.8333, 0.352], ["N", 1.0, 0.3333, 0.352], ["H", 0.3333, 1.0, 0.3309], ["H", 0.1667, 0.1667, 0.3309], ["H", 0.3333, 0.5, 0.3309], ["H", 0.5, 0.8333, 0.3309], ["H", 0.6667, 0.6667, 0.3309], ["H", 0.6667, 0.1667, 0.3309], ["H", 0.8333, 0.5, 0.3309], ["H", 0.0, 0.8333, 0.3309], ["H", 1.0, 0.3333, 0.3309], ["Ga", 0.998, 0.4982, 0.0003], ["Ga", 0.1642, 0.8314, 0.0], ["Ga", 1.0, 0.9985, 0.0009], ["Ga", 0.1647, 0.3332, 0.0023], ["Ga", 0.3327, 0.6658, 0.9997], ["Ga", 0.3303, 0.1646, 0.0011], ["Ga", 0.4984, 0.5017, 0.0006], ["Ga", 0.6679, 0.8345, 0.0007], ["Ga", 0.4975, 0.998, 0.9996], ["Ga", 0.6651, 0.3313, 0.0006], ["Ga", 0.8322, 0.6679, 0.9991], ["Ga", 0.8344, 0.1675, 0.0001], ["N", 0.1656, 0.6651, 0.0131], ["N", 0.3312, 0.9982, 0.0135], ["N", 0.1656, 0.1659, 0.0137], ["N", 0.332, 0.5001, 0.0139], ["N", 0.501, 0.8342, 0.013], ["N", 0.4983, 0.3335, 0.0126], ["N", 0.6668, 0.6668, 0.0133], ["N", 0.8344, 0.0007, 0.0132], ["N", 0.664, 0.1641, 0.0132], ["N", 0.8299, 0.5001, 0.0128], ["N", 0.9982, 0.8311, 0.0137], ["N", 0.9994, 0.3345, 0.0143], ["Ga", 0.1667, 0.6664, 0.0534], ["Ga", 0.3331, 0.9993, 0.0537], ["Ga", 0.1665, 0.1663, 0.0541], ["Ga", 0.3334, 0.5006, 0.054], ["Ga", 0.5003, 0.8337, 0.0535], ["Ga", 0.5, 0.3336, 0.0535], ["Ga", 0.6674, 0.6669, 0.0536], ["Ga", 0.8336, 0.0004, 0.0537], ["Ga", 0.6662, 0.1659, 0.0535], ["Ga", 0.833, 0.5004, 0.0534], ["Ga", 0.9998, 0.8327, 0.0537], ["Ga", 0.9997, 0.3337, 0.0541], ["N", 0.0, 0.5, 0.0669], ["N", 0.1667, 0.8333, 0.0669], ["N", 0.0, 0.0, 0.0669], ["N", 0.1667, 0.3333, 0.0669], ["N", 0.3333, 0.6667, 0.0669], ["N", 0.3333, 0.1667, 0.0669], ["N", 0.5, 0.5, 0.0669], ["N", 0.6667, 0.8333, 0.0669], ["N", 0.5, 0.0, 0.0669], ["N", 0.6667, 0.3333, 0.0669], ["N", 0.8333, 0.6667, 0.0669], ["N", 0.8333, 0.1667, 0.0669], ["Ga", 0.0, 0.5, 0.1074], ["Ga", 0.1667, 0.8333, 0.1074], ["Ga", 0.0, 0.0, 0.1074], ["Ga", 0.1667, 0.3333, 0.1074], ["Ga", 0.3333, 0.6667, 0.1074], ["Ga", 0.3333, 0.1667, 0.1074], ["Ga", 0.5, 0.5, 0.1074], ["Ga", 0.6667, 0.8333, 0.1074], ["Ga", 0.5, 0.0, 0.1074], ["Ga", 0.6667, 0.3333, 0.1074], ["Ga", 0.8333, 0.6667, 0.1074], ["Ga", 0.8333, 0.1667, 0.1074], ["N", 0.1667, 0.6667, 0.1206], ["N", 0.3333, 1.0, 0.1206], ["N", 0.1667, 0.1667, 0.1206], ["N", 0.3333, 0.5, 0.1206], ["N", 0.5, 0.8333, 0.1206], ["N", 0.5, 0.3333, 0.1206], ["N", 0.6667, 0.6667, 0.1206], ["N", 0.8333, 1.0, 0.1206], ["N", 0.6667, 0.1667, 0.1206], ["N", 0.8333, 0.5, 0.1206], ["N", 0.0, 0.8333, 0.1206], ["N", 1.0, 0.3333, 0.1206], ["Ga", 0.1667, 0.6667, 0.1611], ["Ga", 0.3333, 1.0, 0.1611], ["Ga", 0.1667, 0.1667, 0.1611], ["Ga", 0.3333, 0.5, 0.1611], ["Ga", 0.5, 0.8333, 0.1611], ["Ga", 0.5, 0.3333, 0.1611], ["Ga", 0.6667, 0.6667, 0.1611], ["Ga", 0.8333, 1.0, 0.1611], ["Ga", 0.6667, 0.1667, 0.1611], ["Ga", 0.8333, 0.5, 0.1611], ["Ga", 0.0, 0.8333, 0.1611], ["Ga", 1.0, 0.3333, 0.1611], ["N", 0.0, 0.5, 0.1743], ["N", 0.1667, 0.8333, 0.1743], ["N", 0.0, 0.0, 0.1743], ["N", 0.1667, 0.3333, 0.1743], ["N", 0.3333, 0.6667, 0.1743], ["N", 0.3333, 0.1667, 0.1743], ["N", 0.5, 0.5, 0.1743], ["N", 0.6667, 0.8333, 0.1743], ["N", 0.5, 0.0, 0.1743], ["N", 0.6667, 0.3333, 0.1743], ["N", 0.8333, 0.6667, 0.1743], ["N", 0.8333, 0.1667, 0.1743], ["Ga", 0.0, 0.5, 0.2147], ["Ga", 0.1667, 0.8333, 0.2147], ["Ga", 0.0, 0.0, 0.2147], ["Ga", 0.1667, 0.3333, 0.2147], ["Ga", 0.3333, 0.6667, 0.2147], ["Ga", 0.3333, 0.1667, 0.2147], ["Ga", 0.5, 0.5, 0.2147], ["Ga", 0.6667, 0.8333, 0.2147], ["Ga", 0.5, 0.0, 0.2147], ["Ga", 0.6667, 0.3333, 0.2147], ["Ga", 0.8333, 0.6667, 0.2147], ["Ga", 0.8333, 0.1667, 0.2147], ["N", 0.1667, 0.6667, 0.228], ["N", 0.3333, 1.0, 0.228], ["N", 0.1667, 0.1667, 0.228], ["N", 0.3333, 0.5, 0.228], ["N", 0.5, 0.8333, 0.228], ["N", 0.5, 0.3333, 0.228], ["N", 0.6667, 0.6667, 0.228], ["N", 0.8333, 1.0, 0.228], ["N", 0.6667, 0.1667, 0.228], ["N", 0.8333, 0.5, 0.228], ["N", 0.0, 0.8333, 0.228], ["N", 1.0, 0.3333, 0.228], ["H", 0.3333, 1.0, 0.2491], ["H", 0.1667, 0.1667, 0.2491], ["H", 0.3333, 0.5, 0.2491], ["H", 0.5, 0.8333, 0.2491], ["H", 0.6667, 0.6667, 0.2491], ["H", 0.6667, 0.1667, 0.2491], ["H", 0.8333, 0.5, 0.2491], ["H", 0.0, 0.8333, 0.2491], ["H", 1.0, 0.3333, 0.2491], ["O", 0.3875, 0.1802, 0.8188], ["Nb", 0.4868, 0.1647, 0.94], ["O", 0.4623, 0.7937, 0.9148], ["O", 0.8039, 0.3948, 0.7163], ["Nb", 0.803, 0.8171, 0.9354], ["O", 0.328, 0.1524, 0.9621], ["O", 0.4916, 0.5288, 0.9631], ["Nb", 0.0209, 0.6692, 0.679], ["O", 0.6359, 0.8439, 0.6173], ["O", 0.3369, 0.1706, 0.6181], ["O", 0.638, 0.1274, 0.6655], ["O", 0.5061, 0.3477, 0.6579], ["Hf", 0.6144, 0.7056, 0.6993], ["N", 0.157, 0.1586, 0.9171], ["Nb", 0.4645, 0.6337, 0.9365], ["N", 0.3281, 0.5209, 0.6584], ["O", 0.9991, 0.236, 0.6817], ["Nb", 0.5837, 0.1771, 0.8789], ["O", 0.5536, 0.219, 0.7474], ["N", 0.0296, 0.4856, 0.6755], ["O", 0.9706, 0.4935, 0.9624], ["O", 0.842, 0.6864, 0.96], ["Nb", 0.6437, 0.4026, 0.7279], ["Nb", 0.8797, 0.1114, 0.8836], ["O", 0.5971, 0.6991, 0.7682], ["N", 0.3137, 0.4963, 0.7693], ["O", 0.6309, 0.266, 0.7993], ["Nb", 0.7804, 0.8764, 0.7647], ["O", 0.5454, 0.8222, 0.6679], ["O", 0.0408, 0.5157, 0.6164], ["O", 0.0437, 0.8529, 0.668], ["Nb", 0.262, 0.0228, 0.8414], ["O", 0.1943, 0.0745, 0.8676], ["O", 0.8294, 0.9639, 0.9091], ["O", 0.0631, 0.2157, 0.7868], ["N", 0.8542, 0.1648, 0.7266], ["Nb", 0.1585, 0.9834, 0.6407], ["O", 0.0121, 0.9867, 0.9627], ["O", 0.9936, 0.8381, 0.9192], ["N", 0.6437, 0.6527, 0.661], ["O", 0.3374, 0.6731, 0.6166], ["Hf", 0.8254, 0.3154, 0.9374], ["O", 0.6877, 0.8317, 0.9621], ["O", 0.7307, 0.8775, 0.7209], ["O", 0.3359, 0.0599, 0.6665], ["N", 0.8414, 0.5702, 0.8199], ["O", 0.4696, 0.3206, 0.7099], ["Nb", 0.1902, 0.292, 0.7579], ["Hf", 0.9866, 0.6487, 0.9361], ["O", 0.1745, 0.8717, 0.6153], ["Nb", 0.4943, 0.6665, 0.6388], ["N", 0.7326, 0.1208, 0.8735], ["Nb", 0.9722, 0.7507, 0.8095], ["Nb", 0.4448, 0.1723, 0.78], ["O", 0.1263, 0.8212, 0.8347], ["O", 0.8466, 0.1926, 0.9634], ["O", 0.1596, 0.33, 0.964], ["O", 0.6516, 0.6816, 0.9174], ["Nb", 0.1706, 0.5532, 0.6445], ["O", 0.169, 0.6943, 0.9178], ["Nb", 0.9958, 0.1641, 0.6412], ["Hf", 0.333, 0.3512, 0.6405], ["N", 0.3516, 0.2857, 0.7689], ["Nb", 0.9148, 0.0638, 0.7105], ["N", 0.3543, 0.6864, 0.961], ["Nb", 0.9636, 0.0474, 0.81], ["Hf", 0.5126, 0.1733, 0.6423], ["O", 0.7922, 0.0208, 0.7844], ["Nb", 0.6624, 0.4105, 0.8236], ["Nb", 0.6712, 0.9968, 0.6473], ["O", 0.1559, 0.8239, 0.9619], ["O", 0.8079, 0.6436, 0.6151], ["O", 0.8302, 0.5577, 0.6675], ["N", 0.8336, 0.1357, 0.6218], ["O", 0.8606, 0.4846, 0.9151], ["O", 0.4217, 0.6066, 0.7137], ["O", 0.8212, 0.0025, 0.6697], ["N", 0.5003, 0.5137, 0.6172], ["N", 0.8614, 0.844, 0.7988], ["Nb", 0.2879, 0.5905, 0.7384], ["O", 0.1866, 0.174, 0.6642], ["O", 0.9748, 0.281, 0.9099], ["Nb", 0.4969, 0.5073, 0.7793], ["O", 0.3121, 0.9876, 0.9222], ["O", 0.471, 0.9937, 0.9609], ["O", 0.5326, 0.4889, 0.8159], ["O", 0.235, 0.0024, 0.7226], ["O", 0.6354, 0.4714, 0.7648], ["O", 0.0351, 0.7379, 0.7748], ["O", 0.9519, 0.9698, 0.7447], ["Nb", 0.9566, 0.3567, 0.7065], ["N", 0.0242, 0.0207, 0.6218], ["N", 0.1447, 0.3232, 0.6213], ["O", 0.3037, 0.7626, 0.7451], ["O", 0.6815, 0.5851, 0.7162], ["O", 0.4852, 0.2429, 0.9067], ["N", 0.6593, 0.3398, 0.8588], ["O", 0.114, 0.0235, 0.8121], ["O", 0.1459, 0.1966, 0.722], ["O", 0.6489, 0.3057, 0.9615], ["O", 0.0554, 0.7046, 0.7159], ["Hf", 0.291, 0.1588, 0.6988], ["O", 0.194, 0.7249, 0.6585], ["Nb", 0.3348, 0.817, 0.9355], ["Nb", 0.6849, 0.5272, 0.6416], ["Nb", 0.1539, 0.3167, 0.9268], ["O", 0.3234, 0.9846, 0.7764], ["O", 0.5246, 0.0237, 0.6189], ["O", 0.427, 0.0348, 0.8609], ["O", 0.656, 0.3415, 0.6185], ["Hf", 0.1832, 0.8453, 0.747], ["N", 0.111, 0.4311, 0.7319], ["Nb", 0.1493, 0.0034, 0.9357], ["O", 0.3209, 0.4827, 0.9157], ["O", 0.9402, 0.0854, 0.8468], ["O", 0.6463, 0.161, 0.9192]]}, "structure_after_r2scan": {"lattice_angstrom": [[9.567, 5.524, 0.0], [-9.567, 5.524, 0.0], [0.0, 0.0, 48.377]], "sites_fractional": [["Ga", 0.0014, 0.4986, 0.5792], ["Ga", 0.1682, 0.8346, 0.5779], ["Ga", 0.001, 0.9987, 0.5818], ["Ga", 0.1614, 0.331, 0.5818], ["Ga", 0.3321, 0.6664, 0.579], ["Ga", 0.3342, 0.1667, 0.5789], ["Ga", 0.4999, 0.5005, 0.5792], ["Ga", 0.665, 0.8334, 0.5791], ["Ga", 0.502, 0.9996, 0.5796], ["Ga", 0.668, 0.3351, 0.5802], ["Ga", 0.8317, 0.6655, 0.5786], ["Ga", 0.8332, 0.1631, 0.5819], ["N", 0.1667, 0.6676, 0.5661], ["N", 0.3369, 0.0015, 0.5661], ["N", 0.1662, 0.1667, 0.5672], ["N", 0.3289, 0.4968, 0.5668], ["N", 0.4982, 0.8332, 0.566], ["N", 0.5015, 0.3339, 0.5663], ["N", 0.666, 0.6679, 0.566], ["N", 0.8347, 0.9979, 0.5672], ["N", 0.6697, 0.1682, 0.5674], ["N", 0.8349, 0.4992, 0.5667], ["N", 0.9991, 0.8331, 0.5668], ["N", 0.9969, 0.3291, 0.5669], ["Ga", 0.1668, 0.6667, 0.526], ["Ga", 0.3346, 0.0007, 0.526], ["Ga", 0.1663, 0.1671, 0.5268], ["Ga", 0.3321, 0.4988, 0.5266], ["Ga", 0.4997, 0.8335, 0.526], ["Ga", 0.5005, 0.3335, 0.5262], ["Ga", 0.6664, 0.6671, 0.526], ["Ga", 0.8341, 0.0001, 0.5268], ["Ga", 0.6679, 0.1673, 0.5269], ["Ga", 0.8335, 0.4995, 0.5263], ["Ga", 0.9996, 0.834, 0.5264], ["Ga", 0.9996, 0.332, 0.5267], ["N", 0.0, 0.5, 0.5131], ["N", 0.1667, 0.8333, 0.5131], ["N", 0.0, 0.0, 0.5131], ["N", 0.1667, 0.3333, 0.5131], ["N", 0.3333, 0.6667, 0.5131], ["N", 0.3333, 0.1667, 0.5131], ["N", 0.5, 0.5, 0.5131], ["N", 0.6667, 0.8333, 0.5131], ["N", 0.5, 0.0, 0.5131], ["N", 0.6667, 0.3333, 0.5131], ["N", 0.8333, 0.6667, 0.5131], ["N", 0.8333, 0.1667, 0.5131], ["Ga", 0.0, 0.5, 0.4726], ["Ga", 0.1667, 0.8333, 0.4726], ["Ga", 0.0, 0.0, 0.4726], ["Ga", 0.1667, 0.3333, 0.4726], ["Ga", 0.3333, 0.6667, 0.4726], ["Ga", 0.3333, 0.1667, 0.4726], ["Ga", 0.5, 0.5, 0.4726], ["Ga", 0.6667, 0.8333, 0.4726], ["Ga", 0.5, 0.0, 0.4726], ["Ga", 0.6667, 0.3333, 0.4726], ["Ga", 0.8333, 0.6667, 0.4726], ["Ga", 0.8333, 0.1667, 0.4726], ["N", 0.1667, 0.6667, 0.4594], ["N", 0.3333, 1.0, 0.4594], ["N", 0.1667, 0.1667, 0.4594], ["N", 0.3333, 0.5, 0.4594], ["N", 0.5, 0.8333, 0.4594], ["N", 0.5, 0.3333, 0.4594], ["N", 0.6667, 0.6667, 0.4594], ["N", 0.8333, 1.0, 0.4594], ["N", 0.6667, 0.1667, 0.4594], ["N", 0.8333, 0.5, 0.4594], ["N", 0.0, 0.8333, 0.4594], ["N", 1.0, 0.3333, 0.4594], ["Ga", 0.1667, 0.6667, 0.4189], ["Ga", 0.3333, 1.0, 0.4189], ["Ga", 0.1667, 0.1667, 0.4189], ["Ga", 0.3333, 0.5, 0.4189], ["Ga", 0.5, 0.8333, 0.4189], ["Ga", 0.5, 0.3333, 0.4189], ["Ga", 0.6667, 0.6667, 0.4189], ["Ga", 0.8333, 1.0, 0.4189], ["Ga", 0.6667, 0.1667, 0.4189], ["Ga", 0.8333, 0.5, 0.4189], ["Ga", 0.0, 0.8333, 0.4189], ["Ga", 1.0, 0.3333, 0.4189], ["N", 0.0, 0.5, 0.4057], ["N", 0.1667, 0.8333, 0.4057], ["N", 0.0, 0.0, 0.4057], ["N", 0.1667, 0.3333, 0.4057], ["N", 0.3333, 0.6667, 0.4057], ["N", 0.3333, 0.1667, 0.4057], ["N", 0.5, 0.5, 0.4057], ["N", 0.6667, 0.8333, 0.4057], ["N", 0.5, 0.0, 0.4057], ["N", 0.6667, 0.3333, 0.4057], ["N", 0.8333, 0.6667, 0.4057], ["N", 0.8333, 0.1667, 0.4057], ["Ga", 0.0, 0.5, 0.3652], ["Ga", 0.1667, 0.8333, 0.3652], ["Ga", 0.0, 0.0, 0.3652], ["Ga", 0.1667, 0.3333, 0.3652], ["Ga", 0.3333, 0.6667, 0.3652], ["Ga", 0.3333, 0.1667, 0.3652], ["Ga", 0.5, 0.5, 0.3652], ["Ga", 0.6667, 0.8333, 0.3652], ["Ga", 0.5, 0.0, 0.3652], ["Ga", 0.6667, 0.3333, 0.3652], ["Ga", 0.8333, 0.6667, 0.3652], ["Ga", 0.8333, 0.1667, 0.3652], ["N", 0.1667, 0.6667, 0.352], ["N", 0.3333, 1.0, 0.352], ["N", 0.1667, 0.1667, 0.352], ["N", 0.3333, 0.5, 0.352], ["N", 0.5, 0.8333, 0.352], ["N", 0.5, 0.3333, 0.352], ["N", 0.6667, 0.6667, 0.352], ["N", 0.8333, 1.0, 0.352], ["N", 0.6667, 0.1667, 0.352], ["N", 0.8333, 0.5, 0.352], ["N", 0.0, 0.8333, 0.352], ["N", 1.0, 0.3333, 0.352], ["H", 0.3333, 1.0, 0.3309], ["H", 0.1667, 0.1667, 0.3309], ["H", 0.3333, 0.5, 0.3309], ["H", 0.5, 0.8333, 0.3309], ["H", 0.6667, 0.6667, 0.3309], ["H", 0.6667, 0.1667, 0.3309], ["H", 0.8333, 0.5, 0.3309], ["H", 0.0, 0.8333, 0.3309], ["H", 1.0, 0.3333, 0.3309], ["Ga", 0.9987, 0.4996, 0.0006], ["Ga", 0.165, 0.8323, 0.9998], ["Ga", 0.0009, 0.9993, 0.9995], ["Ga", 0.1649, 0.3344, 0.0021], ["Ga", 0.3328, 0.6665, 0.9997], ["Ga", 0.3301, 0.1652, 0.0008], ["Ga", 0.4988, 0.5029, 0.0004], ["Ga", 0.6685, 0.8354, 0.0009], ["Ga", 0.498, 0.9988, 0.9998], ["Ga", 0.6651, 0.3321, 0.0009], ["Ga", 0.8324, 0.6686, 0.9989], ["Ga", 0.8349, 0.1685, 0.0001], ["N", 0.1662, 0.6663, 0.0132], ["N", 0.3316, 0.9993, 0.0135], ["N", 0.1651, 0.1663, 0.0133], ["N", 0.3324, 0.5008, 0.0138], ["N", 0.5015, 0.8348, 0.0131], ["N", 0.4979, 0.3343, 0.0126], ["N", 0.6674, 0.6676, 0.0133], ["N", 0.8362, 0.0018, 0.013], ["N", 0.6646, 0.1649, 0.0134], ["N", 0.8304, 0.5011, 0.0129], ["N", 0.9989, 0.8327, 0.0133], ["N", 0.9999, 0.3355, 0.0143], ["Ga", 0.1667, 0.6667, 0.0534], ["Ga", 0.333, 0.9994, 0.0536], ["Ga", 0.1661, 0.1661, 0.0538], ["Ga", 0.3334, 0.5006, 0.0539], ["Ga", 0.5002, 0.8337, 0.0535], ["Ga", 0.4997, 0.3337, 0.0535], ["Ga", 0.6674, 0.6669, 0.0536], ["Ga", 0.8342, 0.0006, 0.0535], ["Ga", 0.6662, 0.1659, 0.0536], ["Ga", 0.8331, 0.5007, 0.0534], ["Ga", 0.9998, 0.8331, 0.0534], ["Ga", 0.9998, 0.3338, 0.054], ["N", 0.0, 0.5, 0.0669], ["N", 0.1667, 0.8333, 0.0669], ["N", 0.0, 0.0, 0.0669], ["N", 0.1667, 0.3333, 0.0669], ["N", 0.3333, 0.6667, 0.0669], ["N", 0.3333, 0.1667, 0.0669], ["N", 0.5, 0.5, 0.0669], ["N", 0.6667, 0.8333, 0.0669], ["N", 0.5, 0.0, 0.0669], ["N", 0.6667, 0.3333, 0.0669], ["N", 0.8333, 0.6667, 0.0669], ["N", 0.8333, 0.1667, 0.0669], ["Ga", 0.0, 0.5, 0.1074], ["Ga", 0.1667, 0.8333, 0.1074], ["Ga", 0.0, 0.0, 0.1074], ["Ga", 0.1667, 0.3333, 0.1074], ["Ga", 0.3333, 0.6667, 0.1074], ["Ga", 0.3333, 0.1667, 0.1074], ["Ga", 0.5, 0.5, 0.1074], ["Ga", 0.6667, 0.8333, 0.1074], ["Ga", 0.5, 0.0, 0.1074], ["Ga", 0.6667, 0.3333, 0.1074], ["Ga", 0.8333, 0.6667, 0.1074], ["Ga", 0.8333, 0.1667, 0.1074], ["N", 0.1667, 0.6667, 0.1206], ["N", 0.3333, 1.0, 0.1206], ["N", 0.1667, 0.1667, 0.1206], ["N", 0.3333, 0.5, 0.1206], ["N", 0.5, 0.8333, 0.1206], ["N", 0.5, 0.3333, 0.1206], ["N", 0.6667, 0.6667, 0.1206], ["N", 0.8333, 1.0, 0.1206], ["N", 0.6667, 0.1667, 0.1206], ["N", 0.8333, 0.5, 0.1206], ["N", 0.0, 0.8333, 0.1206], ["N", 1.0, 0.3333, 0.1206], ["Ga", 0.1667, 0.6667, 0.1611], ["Ga", 0.3333, 1.0, 0.1611], ["Ga", 0.1667, 0.1667, 0.1611], ["Ga", 0.3333, 0.5, 0.1611], ["Ga", 0.5, 0.8333, 0.1611], ["Ga", 0.5, 0.3333, 0.1611], ["Ga", 0.6667, 0.6667, 0.1611], ["Ga", 0.8333, 1.0, 0.1611], ["Ga", 0.6667, 0.1667, 0.1611], ["Ga", 0.8333, 0.5, 0.1611], ["Ga", 0.0, 0.8333, 0.1611], ["Ga", 1.0, 0.3333, 0.1611], ["N", 0.0, 0.5, 0.1743], ["N", 0.1667, 0.8333, 0.1743], ["N", 0.0, 0.0, 0.1743], ["N", 0.1667, 0.3333, 0.1743], ["N", 0.3333, 0.6667, 0.1743], ["N", 0.3333, 0.1667, 0.1743], ["N", 0.5, 0.5, 0.1743], ["N", 0.6667, 0.8333, 0.1743], ["N", 0.5, 0.0, 0.1743], ["N", 0.6667, 0.3333, 0.1743], ["N", 0.8333, 0.6667, 0.1743], ["N", 0.8333, 0.1667, 0.1743], ["Ga", 0.0, 0.5, 0.2147], ["Ga", 0.1667, 0.8333, 0.2147], ["Ga", 0.0, 0.0, 0.2147], ["Ga", 0.1667, 0.3333, 0.2147], ["Ga", 0.3333, 0.6667, 0.2147], ["Ga", 0.3333, 0.1667, 0.2147], ["Ga", 0.5, 0.5, 0.2147], ["Ga", 0.6667, 0.8333, 0.2147], ["Ga", 0.5, 0.0, 0.2147], ["Ga", 0.6667, 0.3333, 0.2147], ["Ga", 0.8333, 0.6667, 0.2147], ["Ga", 0.8333, 0.1667, 0.2147], ["N", 0.1667, 0.6667, 0.228], ["N", 0.3333, 1.0, 0.228], ["N", 0.1667, 0.1667, 0.228], ["N", 0.3333, 0.5, 0.228], ["N", 0.5, 0.8333, 0.228], ["N", 0.5, 0.3333, 0.228], ["N", 0.6667, 0.6667, 0.228], ["N", 0.8333, 1.0, 0.228], ["N", 0.6667, 0.1667, 0.228], ["N", 0.8333, 0.5, 0.228], ["N", 0.0, 0.8333, 0.228], ["N", 1.0, 0.3333, 0.228], ["H", 0.3333, 1.0, 0.2491], ["H", 0.1667, 0.1667, 0.2491], ["H", 0.3333, 0.5, 0.2491], ["H", 0.5, 0.8333, 0.2491], ["H", 0.6667, 0.6667, 0.2491], ["H", 0.6667, 0.1667, 0.2491], ["H", 0.8333, 0.5, 0.2491], ["H", 0.0, 0.8333, 0.2491], ["H", 1.0, 0.3333, 0.2491], ["O", 0.3628, 0.1542, 0.821], ["Nb", 0.4876, 0.1666, 0.9409], ["O", 0.4654, 0.7958, 0.9152], ["O", 0.8334, 0.3971, 0.7203], ["Nb", 0.8072, 0.8252, 0.9357], ["O", 0.3275, 0.1539, 0.962], ["O", 0.4936, 0.5305, 0.963], ["Nb", 0.0267, 0.6516, 0.6797], ["O", 0.6319, 0.8318, 0.6168], ["O", 0.341, 0.1679, 0.6175], ["O", 0.6405, 0.1229, 0.6643], ["O", 0.4966, 0.3329, 0.6603], ["Hf", 0.6152, 0.6716, 0.7026], ["N", 0.1613, 0.1676, 0.9171], ["Nb", 0.4691, 0.6376, 0.9363], ["N", 0.3278, 0.5078, 0.659], ["O", 0.013, 0.2191, 0.6833], ["Nb", 0.5951, 0.1949, 0.8805], ["O", 0.599, 0.2223, 0.7575], ["N", 0.0319, 0.465, 0.6764], ["O", 0.9725, 0.4964, 0.9627], ["O", 0.8439, 0.6891, 0.9602], ["Nb", 0.6651, 0.3772, 0.7333], ["Nb", 0.8852, 0.1186, 0.8837], ["O", 0.6144, 0.7034, 0.7658], ["N", 0.3403, 0.4945, 0.7694], ["O", 0.631, 0.2745, 0.8086], ["Nb", 0.7935, 0.882, 0.7634], ["O", 0.539, 0.8207, 0.6657], ["O", 0.0357, 0.5023, 0.6162], ["O", 0.0402, 0.8333, 0.6677], ["Nb", 0.2629, 0.0002, 0.8461], ["O", 0.1823, 0.0225, 0.875], ["O", 0.8333, 0.9705, 0.9097], ["O", 0.0962, 0.1914, 0.7888], ["N", 0.8404, 0.148, 0.7237], ["Nb", 0.1574, 0.9689, 0.6422], ["O", 0.0124, 0.9873, 0.9611], ["O", 0.9923, 0.8369, 0.9187], ["N", 0.6397, 0.6423, 0.6627], ["O", 0.3338, 0.6593, 0.6172], ["Hf", 0.8278, 0.3189, 0.9381], ["O", 0.6899, 0.8355, 0.9625], ["O", 0.7302, 0.8569, 0.7193], ["O", 0.3387, 0.0403, 0.6644], ["N", 0.8695, 0.5916, 0.8224], ["O", 0.5136, 0.2682, 0.7108], ["Nb", 0.2176, 0.2901, 0.7586], ["Hf", 0.9875, 0.6506, 0.9361], ["O", 0.177, 0.8651, 0.6154], ["Nb", 0.4904, 0.6558, 0.6403], ["N", 0.7412, 0.1356, 0.8746], ["Nb", 0.0073, 0.7635, 0.8093], ["Nb", 0.454, 0.1744, 0.7854], ["O", 0.1697, 0.8109, 0.8326], ["O", 0.8475, 0.1929, 0.9635], ["O", 0.1611, 0.3365, 0.9639], ["O", 0.6558, 0.6877, 0.9177], ["Nb", 0.1644, 0.5271, 0.6439], ["O", 0.1701, 0.6963, 0.9175], ["Nb", 0.992, 0.1485, 0.6411], ["Hf", 0.332, 0.3382, 0.6405], ["N", 0.3923, 0.2989, 0.77], ["Nb", 0.9005, 0.0449, 0.7073], ["N", 0.3544, 0.687, 0.9611], ["Nb", 0.9641, 0.0394, 0.8106], ["Hf", 0.5147, 0.1676, 0.6418], ["O", 0.8083, 0.0247, 0.7859], ["Nb", 0.6857, 0.4376, 0.828], ["Nb", 0.6635, 0.9865, 0.6457], ["O", 0.1579, 0.8217, 0.9618], ["O", 0.8057, 0.639, 0.616], ["O", 0.8322, 0.5449, 0.6678], ["N", 0.8369, 0.13, 0.6209], ["O", 0.8613, 0.4861, 0.9155], ["O", 0.4169, 0.5916, 0.7128], ["O", 0.8189, 0.9923, 0.6671], ["N", 0.5001, 0.5043, 0.6181], ["N", 0.883, 0.8439, 0.7926], ["Nb", 0.2956, 0.5788, 0.7399], ["O", 0.1934, 0.1576, 0.6645], ["O", 0.9789, 0.2878, 0.91], ["Nb", 0.531, 0.5164, 0.7803], ["O", 0.3149, 0.9884, 0.9228], ["O", 0.4722, 0.995, 0.9614], ["O", 0.5568, 0.5079, 0.8181], ["O", 0.2467, 0.989, 0.7191], ["O", 0.6708, 0.4815, 0.7689], ["O", 0.0589, 0.739, 0.7745], ["O", 0.9605, 0.983, 0.7404], ["Nb", 0.9701, 0.3416, 0.7085], ["N", 0.0261, 0.0132, 0.6215], ["N", 0.1432, 0.3184, 0.6223], ["O", 0.3219, 0.7559, 0.7471], ["O", 0.668, 0.5476, 0.7195], ["O", 0.4808, 0.2429, 0.908], ["N", 0.6675, 0.368, 0.864], ["O", 0.0869, 0.9764, 0.8221], ["O", 0.2085, 0.2162, 0.7235], ["O", 0.6505, 0.3089, 0.9623], ["O", 0.0753, 0.6961, 0.716], ["Hf", 0.3195, 0.1543, 0.6976], ["O", 0.1882, 0.7039, 0.6579], ["Nb", 0.3352, 0.817, 0.9357], ["Nb", 0.6872, 0.5211, 0.6427], ["Nb", 0.1575, 0.3262, 0.9267], ["O", 0.3336, 0.9931, 0.7748], ["O", 0.5257, 0.0193, 0.6179], ["O", 0.4437, 0.0462, 0.863], ["O", 0.6541, 0.3399, 0.6188], ["Hf", 0.2052, 0.8427, 0.746], ["N", 0.1214, 0.4077, 0.735], ["Nb", 0.1508, 0.0052, 0.9329], ["O", 0.3261, 0.4893, 0.9153], ["O", 0.9347, 0.0861, 0.8467], ["O", 0.6474, 0.1665, 0.9202]]}, "definitions": "The barrier for holes is the channel's valence edge less the insulator's, and that for electrons is the insulator's conduction edge less the channel's. By our own rule, the glass's valence edge passes over one filled level for every 20 anions, which in oxides usually puts it 0.2 to 0.7 eV under the highest, and with nitrogen can put it further. Its conduction edge passes over up to as many empty levels that are spread over fewer than ten atoms.", "run_times": ["r²SCAN and HSE06 on the channel's crystal (4 atoms): 11 s on 16 vCPUs (Intel Xeon).", "melt, quench and vibrations of the glass with PET-MAD, 6 runs (99 atoms): 1,753 to 5,155 s each on 4 vCPUs (AMD EPYC).", "r²SCAN relaxation of the glass in the DFT code, 6 runs (99 atoms): 224 to 761 s each on 16 vCPUs (AMD EPYC).", "levels of the glass in the DFT code, once with HSE06 and twice with dielectric-dependent PBE0, 6 runs (99 atoms): 267 to 643 s each on 16 vCPUs (AMD EPYC, Intel Xeon).", "melt and quench of the insulator on the channel with PET-MAD, 10 runs (284 atoms): 908 to 1,603 s each on 16 vCPUs (AMD EPYC).", "r²SCAN relaxation of the stack in the DFT code, 10 runs (374 atoms): 528 to 2,348 s each on 16 vCPUs (Intel Xeon)."]}